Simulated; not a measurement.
{"formula": "KLi2UCl6", "space_group": "C2/c", "property": "relaxed structure and formation energy", "method": {"name": "r²SCAN+U (U = 1 eV on uranium)", "program": "dft", "known_error": "On oxides and halides of Ce and uranium in our tests, it missed measured formation enthalpies by 0.04 eV per atom on average."}, "notes": ["A learned potential took the relaxation's first steps, and DFT finished it. No distortion of lower symmetry was looked for, except any that an order of spins or orbitals brings, so the crystal may be unstable against one.", "The values with spin–orbit coupling rest on a further run, with no atom moved and the spins started along c. All the others leave it out.", "The hull is built from a list of measured and predicted phases of these elements, in the same method. Most of those were relaxed by a learned potential and then loosely by DFT, which in a few left the potential's cell as it was.", "The energies of the metals with a U, and of O₂, F₂ and Cl₂, each have a shift that is fitted to measured formation enthalpies.", "A label such as Cl1 counts that element's sites, in the structure's order.", "The formation energy is relative to bcc K, bcc Li, uranium's fitted energy and Cl₂'s fitted energy.", "Our list of phases has no other structure of this formula, so none was compared.", "The moments on uranium are the spins alone, without the orbital moment, which opposes the spin and is usually as large or larger. The real moments on uranium, and their order, may be quite different, or they may vanish.", "Uranium has no stable isotope, so this crystal is radioactive.", "The formation energy isn't corrected for spin–orbit coupling.", "In our tests on UO₂, CeO₂ and CeF₃, the gap in r²SCAN+U was about 1 to 3 eV too narrow (against the measured gaps in Chen and Kaltsoyannis, J. Phys. Chem. C 126, 11426, 2022; Lukens et al., Chemical Science, 2023; and Itoh et al., Journal of Luminescence, 2009).", "With spin–orbit coupling a gap in r²SCAN+U is usually too narrow, so it needn't be nearer the real one than the gap without.", "r²SCAN+U can choose the wrong magnetic order, or give one to a crystal that really has none."], "caution": "Some of these results are doubtful; see the notes after them.", "structure": {"cell": {"a": 14.06, "b": 12.431, "c": 7.858, "beta": 114.87}, "sites": [["K", "4e", 0, 0.0939, 0.25], ["Li", "8f", 0.2017, 0.4292, 0.1403], ["U", "4e", 0, 0.7229, 0.25], ["Cl", "8f", 0.1035, 0.2768, 0.1346], ["Cl", "8f", 0.1164, 0.1081, 0.6926], ["Cl", "8f", 0.1529, 0.4336, 0.8047]], "relaxed_in": "r²SCAN+U (U = 1 eV on uranium)", "before_relaxation": {"source": "a calculated one from the Alexandria database", "space_group": "C2/c", "cell": {"a": 14.191, "b": 12.455, "c": 7.983, "beta": 114.97}, "sites": [["K", "4e", 0, 0.0938, 0.25], ["Li", "8f", 0.201, 0.4292, 0.1395], ["U", "4e", 0, 0.7222, 0.25], ["Cl", "8f", 0.1007, 0.2766, 0.1274], ["Cl", "8f", 0.1167, 0.1106, 0.6946], ["Cl", "8f", 0.1509, 0.4343, 0.8058]]}}, "values": {"formation_energy_eV_per_atom": -2.14, "energy_above_hull_meV_per_atom": 68, "band_gap_eV": 2.64, "gap_is_direct": true, "least_direct_gap_eV": 2.64, "density_g_per_cm3": 2.68, "volume_Å3_per_atom": 31.15, "magnetic_order": "ferromagnetic", "kind_of_order_is_decided_in_this_method": false, "net_moment_μB_per_formula_unit": 3.0, "band_gap_with_spin_orbit_eV": 2.42, "dimensions_of_bonding": 3, "is_polar": false, "nearest_neighbours_Å": {"Li–Cl": 2.33, "U–Cl": 2.75, "K–Cl": 3.04}, "neighbours": {"K": "6 Cl (2 at 3.04, 2 at 3.13 and 2 at 3.17 Å) [KCl₆ octahedron, angles 73 to 102°]", "Li": "4 Cl at 2.33 to 2.43 Å [LiCl₄, with angles of 96 to 124°]", "U": "6 Cl (2 at 2.75, 2 at 2.80 and 2 at 2.81 Å) [UCl₆ octahedron, angles 79 to 101°]", "Cl1": "1 Li at 2.33 Å, 1 U at 2.75 Å and 1 K at 3.04 Å", "Cl2": "1 Li at 2.38 Å, 1 U at 2.81 Å and 2 K at 3.13 and 3.17 Å", "Cl3": "2 Li at 2.41 and 2.43 Å (126° apart) and 1 U at 2.80 Å"}, "shortest_distances_of_other_pairs_Å": {"Li–U": 3.7}, "lowest_mixture_of_other_formulas": [{"formula": "KUCl4", "space_group": "Pnma", "share_of_atoms": 0.6, "formation_energy_eV_per_atom": -2.308, "structure_is_from": "our own calculations"}, {"formula": "LiCl", "space_group": "Fm-3m", "share_of_atoms": 0.4, "formation_energy_eV_per_atom": -2.059, "structure_is_from": "the Materials Project"}], "energy_above_that_mixture_meV_per_atom": 68}, "notes_on_the_results": {"notes": ["The lowest orders that were compared lie within 1 meV per magnetic atom of each other, so in this method the crystal would order only below about 10 K, if at all, unless other pairs of spins couple more strongly.", "Through its 4 Cl, Li shares an edge with 1 U, and corners with 2 Li (Li–Cl–Li 126°) and 2 U. Through its 6 Cl, U shares edges with 2 Li, and corners with 4 Li. That count leaves out K.", "The magnetic order is undecided, since the lowest states are too close to rank with confidence.", "Occupations of the f shells' natural orbitals, out of 1 for each spin, with U = 1 eV on uranium: U, majority 1.00 × 2, 0.99, 0.05, 0.04 × 2, 0.00 and minority 0.04, 0.03 × 2, 0.01 × 3, 0.00. These 5f orbitals are found without spin–orbit coupling, which would mix them, so the real states are combinations of them.", "The electrons with a U may settle in several states, and this is the lowest that a search found in this cell.", "The band gap is direct, at a point near k = (0.11, 0.17, −0.42). Both edges of the gap belong to the majority spin. The valence bands are as high at Γ, to within 0.01 eV. The conduction bands are as low at the zone-boundary point k = (0.5, 0.5, −0.5), to within 0.01 eV. Here k is in the reciprocal axes of the conventional cell."]}, "run_times": {"relaxation_and_ground_state": ["The learned potential PET-OMat, first guess at the structure, which DFT may not use (20 atoms): 9 s on 4 vCPUs (Intel Xeon).", "r²SCAN+U single point, 7 runs (20 atoms): from 50 s (12 k-points, spin-polarised, light settings) to 3.1 min (18 k-points, spin-polarised) on 4 vCPUs (Intel Xeon), summing to 11 min.", "r²SCAN+U single point, 12 runs (spin-polarised): from 18 s (20 atoms, 24 k-points, light settings) to 1.8 min (20 atoms, 75 k-points) on 16 vCPUs (Intel Xeon), summing to 8.6 min.", "r²SCAN+U search for the lowest filling of the orbitals, 2 runs (20 atoms, 6 k-points, spin-polarised, light settings): 47 s to 1.7 min each on 4 vCPUs (Intel Xeon).", "r²SCAN+U relaxation (20 atoms, 18 k-points, spin-polarised, 7 steps): 3.2 min on 16 vCPUs (Intel Xeon).", "r²SCAN+U single point with band energies, 3 runs (20 atoms, spin-polarised): from 40 s (12 k-points, bands at 19 k-points) to 2.3 min (75 k-points, bands at 50 k-points) on 16 vCPUs (Intel Xeon), summing to 4.7 min.", "r²SCAN+U+SOC single point with band energies, 2 runs (20 atoms, 12 k-points): 2.6 min (bands at 19 k-points) and 27 min (with a search for the band edges over many further k-points) on 16 vCPUs (Intel Xeon).", "Together these used 13 vCPU-hours."]}}